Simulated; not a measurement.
{"material": "amorphous Ta₇₄Ti₂₆ oxide", "nominal_atomic_percent": {"O": 70.33, "Ta": 21.96, "Ti": 7.72}, "how_its_cells_were_made": "The learned potential PET-MAD-S 1.6 cooled 6 melts of about 100 atoms (starting temperature 4000 to 4400 K) at 88 to 96 K/ps, with its pressure corrected to DFT's, to 45% of their starting temperature, and then to 300 K in a few ps. VASP, in r²SCAN+rVV10 without spin, then relaxed each glass's atoms and volume at 0 K. Springs kept the hot anions from pairing. So fast a quench leaves more disorder than a real glass has, and the composition may really crystallise or unmix.", "cells": 6, "density": {"method": "The volume that VASP's r²SCAN+rVV10 gave after the learned potential's quench.", "known_error": "It was 4% from the measured density (root mean square) in 45 oxide glasses and dense films.", "g_per_cm3": 6.85}, "thermal_conductivity": {"method": "Calculated by the harmonic theory of Allen and Feldman, in r²SCAN+rVV10 without spin, by our plane-wave PAW DFT code. That relaxed each cell's atoms again at its volume, to 0.003 eV/Å, and found its force constants by perturbation theory, at 500 eV and Γ. They were interpolated to 4×4×4 wavevectors, with the long-ranged forces of the Born charges. A mode's diffusivity sums its couplings to the others by the heat flux, and we gave that sum's delta function a Gaussian's standard deviation of 1.1 meV, which is four spacings of the lower half of the modes. The modes have Bose–Einstein statistics, and the structure is frozen at every temperature. Anharmonicity, the long free paths of sound waves, any electrons' heat and a film's interfaces are left out.", "known_error": "It usually reads low, and it failed its check on films. For about 55 bulk oxide glasses at room temperature, it gave a median 0.8 of the measured value, and 0.65 to 1.1 for eight in ten. About a quarter of those were measured as diffusivities, which we multiplied by our own heat capacities. For 19 oxide and nitride films the median was 0.8 too, but that range was 0.5 to 1.6, and it predicted the changes between one laboratory's films no better than assuming none. In–Zn and In–Ga–Zn oxides read 0.45 to 0.75, and no oxide of Hf or Zr could be checked. Other temperatures are nearly unchecked, and the cold values can be much lower still, as Si₃N₄'s was at 100 K.", "numerical_tests": "In tests on three to fourteen oxide cells each, other k-points, a higher cutoff or HSE06 moved the value at 300 K by under 2%. Twice the atoms moved Al₂O₃'s by 2%, and SiO₂'s by −1 ± 8%. VASP's force constants, with our own sum, agreed within 3% in two cells.", "cautions": ["Some of these results are doubtful; see the notes after them."], "at_300_k_w_per_m_k": 0.755, "its_standard_error_over_the_cells": 0.03, "by_cell_at_300_k_w_per_m_k": {"1": 0.663, "2": 0.838, "3": 0.745, "4": 0.66, "5": 0.82, "6": 0.807}, "thermal_diffusivity_at_300_k_mm2_per_s": 0.328, "by_temperature_w_per_m_k": {"100 K": 0.38, "150 K": 0.521, "200 K": 0.624, "250 K": 0.699, "300 K": 0.755, "400 K": 0.83, "500 K": 0.873, "600 K": 0.901}, "notes_on_the_results": {"cautions": ["In cells 1, 2, 3 and 4, some interpolated modes away from Γ are imaginary, and are left out."]}}, "minimum_thermal_conductivity": {"method": "Cahill and Pohl's formula, for comparison, with the speeds of sound from Voigt's averages of VASP's r²SCAN+rVV10 elastic constants. For those a learned potential proposed how the ions follow a strain.", "known_error": "For about 75 oxides and nitrides, the value at 300 K was a median 1.0 times the measured one, and 0.7 to 1.6 for eight in ten. Such cells' Young's moduli average about a fifth under the measured ones, so the speeds are probably a tenth low.", "longitudinal_and_transverse_speeds_km_per_s": [4.36, 2.34], "at_300_k_w_per_m_k": 0.83, "at_high_temperature_w_per_m_k": 0.9}, "thermodynamics": {"method": "Our harmonic sums over the same r²SCAN+rVV10 modes of our DFT code, at constant volume.", "known_error": "They weren't checked against measurements. They leave out anharmonicity, expansion, the glass transition and the configurational entropy.", "heat_capacity_j_per_g_k": {"100 K": 0.14, "150 K": 0.21, "200 K": 0.264, "250 K": 0.305, "300 K": 0.336, "400 K": 0.376, "500 K": 0.401, "600 K": 0.416}, "vibrational_entropy_at_300_k_j_per_k_and_mole_of_atoms": 19.6, "zero_point_energy_mev_per_atom": 72.5}, "vibrations": {"method": "Our sums over the same harmonic r²SCAN+rVV10 modes and Allen–Feldman diffusivities of our DFT code, with the cells pooled. A participation ratio is 1 where all atoms share a mode's energy equally.", "known_error": "They weren't checked against measurements. In four cells of various glasses, VASP's wavenumbers agreed within about 5 cm⁻¹ (root mean square). So small a cell describes the lowest band poorly, and overstates a localised mode's participation ratio.", "columns": ["per cent of the modes", "their mean diffusivity in mm²/s", "per cent of the conductivity at 300 K", "their mean participation ratio at Γ", "per cent of the infrared intensity at Γ, by the Born charges of every cell"], "by_wavenumber_per_cm": {"0 to 100": [9.8, 0.544, 22.0, 0.24, 0.7], "100 to 200": [17.0, 0.349, 23.6, 0.37, 5.4], "200 to 300": [16.7, 0.321, 19.7, 0.42, 12.1], "300 to 400": [14.4, 0.295, 14.1, 0.38, 14.4], "400 to 500": [12.6, 0.217, 7.9, 0.3, 12.5], "500 to 600": [7.9, 0.206, 3.9, 0.2, 17.5], "600 to 700": [8.9, 0.257, 4.5, 0.23, 23.7], "700 to 800": [4.0, 0.233, 1.5, 0.18, 7.5], "800 to 900": [4.2, 0.386, 1.9, 0.24, 4.1], "900 to 1000": [4.0, 0.239, 0.9, 0.15, 2.0], "1000 to 1100": [0.6, 0.073, 0.0, 0.1, 0.2]}}, "dielectric_response": {"method": "Perturbation theory in r²SCAN+rVV10 by our DFT code, on a shifted 2×2×2 mesh, with the ions' part from the harmonic modes at Γ. One soft mode can dominate that part in a cell, so these are medians over every cell.", "known_error": "These weren't themselves checked against measurements. In 356 oxide cells both constants were a median 2% above those of a method in VASP, whose static constant erred by about 25% against measured oxides. That one was 1.6 to 1.8 times too high for five of nine films with much La or Zr, and only 0.4 to 0.6 of the four highest measured constants, those of Nb₂O₅, SrTa₂O₆, LaLuO₃ and a bismuth borate.", "electronic_dielectric_constant": 4.69, "static_dielectric_constant": 23.1, "mean_born_charges_e": {"O": -2.57, "Ta": 6.35, "Ti": 5.25}}, "run_times": ["r²SCAN+rVV10 relaxation, perturbation theory with a field and Allen–Feldman sums in our DFT code, 6 runs (98 to 101 atoms): 411 to 720 s each on 16 vCPUs (AMD EPYC)."]}